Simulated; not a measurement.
{"formula": "Sr3SeO6", "space_group": "R-3", "property": "orbital make-up of the electronic states", "method": {"name": "r²SCAN, with Löwdin's projections of the states", "program": "our DFT code", "known_error": "In our tests on 61 crystals, our DFT code and VASP agreed within 0.05 eV on a centre and 1 point on a share nine times in ten, but another choice of orbitals often changes a share by 10 to 60% of itself, and typically moves a centre by 0.1 eV, or by 0.3 for an early metal's d and 0.7 for a metal's p."}, "notes": ["Our DFT code projects the states on free atoms' orbitals, made orthogonal by Löwdin's method, and our own script averages over energy, so counts and shares are approximate.", "A shell's centre is the mean energy of the middle 80% of its filled states, over all its element's atoms, and its marks are the means around their 10% and 90% points. Its count includes its share of the bonds, so a formally empty shell has one too.", "What a shell has below the lowest energy that is counted, as in the 2s bands of N, O and F, is left out, so its count can be short.", "Energies are from the valence-band top, and states are counted down to −12 eV. A shell may have gaps between its marks, so its centre is a mean and needn't be a level. Weight in a distant band can pull a mark far out, and the centre too.", "The shares of the highest filled and the lowest empty state are means over any states that are degenerate with them. Those within 0.3 eV can differ, since a flatter band nearby can outweigh that state.", "The empty d shell of Sr is projected on for the shares, and not for the counts.", "The d shell of Sr is wide enough to take in part of the neighbours' states, so its weight in the filled states can be too high.", "These states are calculated without spin–orbit coupling, which would split Se 4p.", "The remaining notes are on the crystal's structure and ground state.", "The crystal lies 30 meV per atom above another structure of this formula, one built by analogy with a form of Sr₃WO₆, in space group Cc.", "The gap in r²SCAN is typically 20 to 30% too narrow, by our tests."], "caution": "Some of these results are doubtful; see the notes after them.", "values": {"filled_shells": {"Se 4p": {"electrons_per_atom": 1.3, "centre_eV": -5.63, "lower_mark_eV": -5.9, "upper_mark_eV": -5.4}, "O 2p": {"electrons_per_atom": 5.1, "centre_eV": -1.9, "lower_mark_eV": -5.1, "upper_mark_eV": -0.3}}, "shares_within_0.3_eV_of_the_valence_band_top_percent": {"O 2p": 95, "Sr 4d": 3, "the rest": 1}, "shares_within_0.3_eV_of_the_conduction_band_bottom_percent": {"O 2p": 44, "Sr 4d": 15, "the rest": 41}, "shares_of_the_highest_filled_state_percent": {"O 2p": 97, "Sr 4d": 2, "the rest": 2}, "shares_of_the_lowest_empty_state_percent": {"O 2p": 38, "Sr 4d": 2, "the rest": 60}}, "structure": {"cell": {"a": 5.89, "c": 13.82}, "sites": [["Sr", "3a", 0, 0, 0], ["Sr", "6c", 0, 0, 0.2571], ["Se", "3b", 0, 0, 0.5], ["O", "18f", 0.0551, 0.4578, 0.2422]], "relaxed_in": "r²SCAN", "starting_structure": "a calculated one, made by putting other elements into a structure from the Materials Project or the Crystallography Open Database and relaxing it with the learned potential PET-OMat"}, "ground_state": {"method": "r²SCAN", "program": "our DFT code", "energy_above_hull_meV_per_atom": 30, "magnetic_order": "none"}, "notes_on_the_results": {"notes": ["The rest of the states lies in shells that aren't named, such as most elements' outer s, or in no orbital, as between the atoms. At the conduction-band bottom it is so large that the named shells are a poor description. Most metals' empty p shells aren't projected on, so their neighbours' counts and shares take in part of that weight."]}, "run_times": {"this_property": ["Our DFT code, r²SCAN single point with density of states, 2 runs (10 atoms, 6×6×6 k-mesh, 12×12×12 k-mesh for the density of states): 15 s each on 16 vCPUs (AMD EPYC).", "Of these, the runs added for the analysis of the shells (methods run: r²SCAN) used 4.0 vCPU-minutes.", "Of these, the runs added for the analysis of the band edges (methods run: r²SCAN) used 4.0 vCPU-minutes.", "A calculation may also rest on runs that weren't added for it."]}}